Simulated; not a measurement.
{"material": "CdS₀.₄₃₇₅Te₀.₅₆₂₅/GaSb on GaSb(110)", "family": "junctions between semiconductors of different families", "design": {"substrate": "GaSb", "face": "110", "first": "CdS0.4375Te0.5625", "second": "GaSb"}, "junction": "CdS₀.₄₃₇₅Te₀.₅₆₂₅/GaSb on GaSb(110)", "substrate": "GaSb", "face": "110", "method": "VASP. Each layer is strained to the substrate's lattice and relaxed in r²SCAN+rVV10. Its band edges are HSE06's, plus the shift that spin–orbit coupling gives the valence edge in r²SCAN. A superlattice of the two, relaxed in r²SCAN, lines them up. An alloy's conduction edge is the centre of its lowest unfolded valley. Its valence edge comes from the centre of its cell's three top levels, split again by the standard three-band formula, with its parents' calculated splitting under this strain and the cell's own strength of spin–orbit coupling.", "check_against_measurements": {"summary": "Against 14 measured junctions between families, the barrier for holes missed by 0.38 eV on average and by up to 0.75. Ten have germanium or its tin alloy as one side, six of them from one laboratory, and all ten steps came out too large in size. Only two join a III–V to a II–VI, and both came out about 0.2 eV too small. The other two, with silicon and copper chloride, came out 0.6 eV too small, and silicon-rich layers were left out of these rules after that was seen. Ten were measured on (001), where the offset depends on the interface's make-up, and all were calculated on (110). Barriers for electrons missed by 0.34 on average, their changes were no better than predicting none, and the gaps weren't scored.", "properties": {"barrier for holes": {"bar": "missed, with values 0.38 eV off on average against a bar of 0.34, though its error in a change is 0.17 where predicting no change has 0.49", "least_change_taken_as_resolved": "0.65 eV"}}, "failed": {"barrier for electrons": "an error in a change of 0.34 eV, against a bar of 0.17 and 0.33 for predicting no change"}}, "limits": "The atoms are at rest and the interfaces abrupt. Each layer is taken as coherent and uniform, whether or not it could be grown so. This method's gaps are mostly too small, by up to about 0.3 eV in cubic III–V compounds, 0.5 in cubic II–VI ones and 0.9 in ZnO, so it can close a narrow gap that is really open. Real interfaces between families mix and dope each other, which is left out. Against the centre of the top levels in cells of 256 atoms, in r²SCAN without spin–orbit coupling, an alloy's valence edge was mostly within 0.04 eV, but up to 0.12 too low in alloys of very unlike anions, whose highest, partly localised level lay up to 0.18 above it. The small cell also mixes the valleys, so the conduction edge can lie 0.3 eV above the cell's lowest level, and is then uncertain by about 0.1.", "definition": "A barrier is the step in energy that a carrier meets in passing from the first layer into the second, as the mean of the superlattice's two interfaces. For electrons it is the second layer's conduction edge less the first's, and for holes the first layer's valence edge less the second's.", "barriers_eV": {"HSE06": {"electrons": 0.342, "holes": -0.942}, "HSE06 with spin–orbit coupling": {"electrons": 0.342, "holes": -0.999}}, "alignment_as_calculated": "of type II, with electrons in the first layer and holes in the second, whose edges lie 0.25 eV apart (within the method's error of touching), though its smaller barrier is near enough to zero for the method's error to change the type", "first_layer": {"material": "CdS0.4375Te0.5625", "cell": "one special quasirandom structure of 32 atoms", "unstrained_a_by_Vegards_law_A": 6.237, "mean_strain_in_plane_percent": -2.05, "strain_along_growth_axis_percent": 1.97, "mean_tensile_stress_in_plane_GPa": -1.3, "mean_bond_lengths_A": {"Cd–S": 2.553, "Cd–Te": 2.796}, "band_gap_eV": {"HSE06": 1.416, "HSE06 with spin–orbit coupling": 1.251}, "HSE06_valleys_above_conduction_edge_eV": {"Γ": [0.0], "L": [1.59, 1.59, 1.28, 1.29], "X": [1.97, 1.97, 1.68], "Δ": [2.07, 2.07, 1.8]}, "splitting_of_top_two_valence_bands_from_its_parents_under_this_strain_eV": 0.11, "small_cells_own_highest_level_above_the_valence_edge_eV": 0.084, "structure_before_relaxing": {"cell_A": [[8.639, 0.0, 0.0], [0.0, 12.218, 0.0], [0.0, 0.0, 8.931]], "symbols": ["Cd", "S", "Cd", "S", "Cd", "Te", "Cd", "Te", "Cd", "S", "Cd", "S", "Cd", "Te", "Cd", "S", "Cd", "Te", "Cd", "Te", "Cd", "Te", "Cd", "Te", "Cd", "S", "Cd", "S", "Cd", "Te", "Cd", "Te"], "positions_A": [[0.0, 0.0, 1.116], [0.0, 1.527, 3.349], [2.16, 3.054, 3.349], [2.16, 4.582, 1.116], [0.0, 0.0, 5.582], [0.0, 1.527, 7.815], [2.16, 3.054, 7.815], [2.16, 4.582, 5.582], [0.0, 6.109, 1.116], [0.0, 7.636, 3.349], [2.16, 9.164, 3.349], [2.16, 10.691, 1.116], [0.0, 6.109, 5.582], [0.0, 7.636, 7.815], [2.16, 9.164, 7.815], [2.16, 10.691, 5.582], [4.32, 0.0, 1.116], [4.32, 1.527, 3.349], [6.48, 3.054, 3.349], [6.48, 4.582, 1.116], [4.32, 0.0, 5.582], [4.32, 1.527, 7.815], [6.48, 3.054, 7.815], [6.48, 4.582, 5.582], [4.32, 6.109, 1.116], [4.32, 7.636, 3.349], [6.48, 9.164, 3.349], [6.48, 10.691, 1.116], [4.32, 6.109, 5.582], [4.32, 7.636, 7.815], [6.48, 9.164, 7.815], [6.48, 10.691, 5.582]]}, "structure_after_relaxing": {"cell_A": [[8.639, 0.0, 0.0], [0.0, 12.218, 0.0], [0.0, 0.0, 8.994]], "symbols": ["Cd", "S", "Cd", "S", "Cd", "Te", "Cd", "Te", "Cd", "S", "Cd", "S", "Cd", "Te", "Cd", "S", "Cd", "Te", "Cd", "Te", "Cd", "Te", "Cd", "Te", "Cd", "S", "Cd", "S", "Cd", "Te", "Cd", "Te"], "positions_A": [[0.017, -0.163, 1.278], [0.077, 1.388, 3.31], [2.013, 3.041, 3.21], [2.135, 4.611, 1.214], [0.16, 0.014, 5.454], [0.06, 1.39, 7.914], [2.145, 3.259, 8.051], [2.139, 4.583, 5.557], [0.154, 6.192, 1.292], [0.056, 7.742, 3.307], [2.162, 9.207, 3.358], [2.126, 10.604, 1.197], [0.011, 6.377, 5.445], [0.056, 7.673, 7.918], [2.138, 9.5, 7.862], [2.112, 10.594, 5.536], [4.317, -0.31, 1.152], [4.267, 1.417, 3.319], [6.648, 2.841, 3.372], [6.495, 4.608, 1.211], [4.149, -0.125, 5.612], [4.26, 1.412, 7.933], [6.49, 3.087, 7.865], [6.498, 4.61, 5.531], [4.158, 6.153, 1.299], [4.261, 7.733, 3.304], [6.474, 9.021, 3.217], [6.521, 10.628, 1.233], [4.306, 6.339, 5.434], [4.263, 7.685, 7.917], [6.496, 9.336, 8.051], [6.512, 10.605, 5.548]]}}, "second_layer": {"material": "GaSb", "cell": "four atoms", "unstrained_a_by_Vegards_law_A": 6.109, "mean_strain_in_plane_percent": 0.0, "strain_along_growth_axis_percent": 0.0, "mean_tensile_stress_in_plane_GPa": -0.1, "mean_bond_lengths_A": {"Ga–Sb": 2.645}, "band_gap_eV": {"HSE06": 0.815, "HSE06 with spin–orbit coupling": 0.593}, "HSE06_valleys_above_conduction_edge_eV": {"Γ": [-0.0], "L": [0.19, 0.19, 0.19, 0.19], "Δ": [0.55, 0.55, 0.55], "X": [0.6, 0.6, 0.6]}, "r2SCAN_splitting_of_top_two_valence_bands_eV": 0.0, "structure_before_relaxing": {"cell_A": [[4.32, 0.0, 0.0], [0.0, 6.109, 0.0], [0.0, 0.0, 4.32]], "symbols": ["Ga", "Sb", "Ga", "Sb"], "positions_A": [[0.0, 0.0, 1.08], [0.0, 1.527, 3.24], [2.16, 3.054, 3.24], [2.16, 4.582, 1.08]]}, "structure_after_relaxing": {"cell_A": [[4.32, 0.0, 0.0], [0.0, 6.109, 0.0], [0.0, 0.0, 4.32]], "symbols": ["Ga", "Sb", "Ga", "Sb"], "positions_A": [[0.0, 0.0, 1.08], [0.0, 1.527, 3.24], [2.16, 3.054, 3.24], [2.16, 4.582, 1.08]]}}, "superlattice_before_relaxing": {"cell_A": [[8.639, 0.0, 0.0], [0.0, 12.218, 0.0], [0.0, 0.0, 35.267]], "symbols": ["Cd", "S", "Cd", "S", "Cd", "Te", "Cd", "Te", "Cd", "S", "Cd", "S", "Cd", "Te", "Cd", "S", "Cd", "Te", "Cd", "Te", "Cd", "Te", "Cd", "Te", "Cd", "S", "Cd", "S", "Cd", "Te", "Cd", "Te", "Cd", "S", "Cd", "S", "Cd", "Te", "Cd", "Te", "Cd", "S", "Cd", "S", "Cd", "Te", "Cd", "S", "Cd", "Te", "Cd", "Te", "Cd", "Te", "Cd", "Te", "Cd", "S", "Cd", "S", "Cd", "Te", "Cd", "Te", "Ga", "Sb", "Ga", "Sb", "Ga", "Sb", "Ga", "Sb", "Ga", "Sb", "Ga", "Sb", "Ga", "Sb", "Ga", "Sb", "Ga", "Sb", "Ga", "Sb", "Ga", "Sb", "Ga", "Sb", "Ga", "Sb", "Ga", "Sb", "Ga", "Sb", "Ga", "Sb", "Ga", "Sb", "Ga", "Sb", "Ga", "Sb", "Ga", "Sb", "Ga", "Sb", "Ga", "Sb", "Ga", "Sb", "Ga", "Sb", "Ga", "Sb", "Ga", "Sb", "Ga", "Sb", "Ga", "Sb", "Ga", "Sb", "Ga", "Sb", "Ga", "Sb", "Ga", "Sb"], "positions_A": [[0.017, 12.055, 1.278], [0.077, 1.388, 3.31], [2.013, 3.041, 3.21], [2.135, 4.611, 1.214], [0.16, 0.014, 5.454], [0.06, 1.39, 7.914], [2.145, 3.259, 8.051], [2.139, 4.583, 5.557], [0.154, 6.192, 1.292], [0.056, 7.742, 3.307], [2.162, 9.207, 3.358], [2.126, 10.604, 1.197], [0.011, 6.377, 5.445], [0.056, 7.673, 7.918], [2.138, 9.5, 7.862], [2.112, 10.594, 5.536], [4.317, 11.908, 1.152], [4.267, 1.417, 3.319], [6.648, 2.841, 3.372], [6.495, 4.608, 1.211], [4.149, 12.093, 5.612], [4.26, 1.412, 7.933], [6.49, 3.087, 7.865], [6.498, 4.61, 5.531], [4.158, 6.153, 1.299], [4.261, 7.733, 3.304], [6.474, 9.021, 3.217], [6.521, 10.628, 1.233], [4.306, 6.339, 5.434], [4.263, 7.685, 7.917], [6.496, 9.336, 8.051], [6.512, 10.605, 5.548], [0.017, 12.055, 10.271], [0.077, 1.388, 12.304], [2.013, 3.041, 12.203], [2.135, 4.611, 10.208], [0.16, 0.014, 14.448], [0.06, 1.39, 16.908], [2.145, 3.259, 17.045], [2.139, 4.583, 14.551], [0.154, 6.192, 10.286], [0.056, 7.742, 12.301], [2.162, 9.207, 12.352], [2.126, 10.604, 10.191], [0.011, 6.377, 14.438], [0.056, 7.673, 16.912], [2.138, 9.5, 16.856], [2.112, 10.594, 14.53], [4.317, 11.908, 10.146], [4.267, 1.417, 12.313], [6.648, 2.841, 12.365], [6.495, 4.608, 10.205], [4.149, 12.093, 14.606], [4.26, 1.412, 16.927], [6.49, 3.087, 16.859], [6.498, 4.61, 14.525], [4.158, 6.153, 10.293], [4.261, 7.733, 12.298], [6.474, 9.021, 12.211], [6.521, 10.628, 10.227], [4.306, 6.339, 14.428], [4.263, 7.685, 16.911], [6.496, 9.336, 17.045], [6.512, 10.605, 14.542], [0.0, -0.0, 19.068], [0.0, 1.527, 21.228], [2.16, 3.054, 21.228], [2.16, 4.582, 19.068], [0.0, -0.0, 23.387], [0.0, 1.527, 25.547], [2.16, 3.054, 25.547], [2.16, 4.582, 23.387], [0.0, -0.0, 27.707], [0.0, 1.527, 29.867], [2.16, 3.054, 29.867], [2.16, 4.582, 27.707], [0.0, -0.0, 32.027], [0.0, 1.527, 34.187], [2.16, 3.054, 34.187], [2.16, 4.582, 32.027], [0.0, 6.109, 19.068], [0.0, 7.636, 21.228], [2.16, 9.164, 21.228], [2.16, 10.691, 19.068], [0.0, 6.109, 23.387], [0.0, 7.636, 25.547], [2.16, 9.164, 25.547], [2.16, 10.691, 23.387], [0.0, 6.109, 27.707], [0.0, 7.636, 29.867], [2.16, 9.164, 29.867], [2.16, 10.691, 27.707], [0.0, 6.109, 32.027], [0.0, 7.636, 34.187], [2.16, 9.164, 34.187], [2.16, 10.691, 32.027], [4.32, -0.0, 19.068], [4.32, 1.527, 21.228], [6.48, 3.054, 21.228], [6.48, 4.582, 19.068], [4.32, -0.0, 23.387], [4.32, 1.527, 25.547], [6.48, 3.054, 25.547], [6.48, 4.582, 23.387], [4.32, -0.0, 27.707], [4.32, 1.527, 29.867], [6.48, 3.054, 29.867], [6.48, 4.582, 27.707], [4.32, -0.0, 32.027], [4.32, 1.527, 34.187], [6.48, 3.054, 34.187], [6.48, 4.582, 32.027], [4.32, 6.109, 19.068], [4.32, 7.636, 21.228], [6.48, 9.164, 21.228], [6.48, 10.691, 19.068], [4.32, 6.109, 23.387], [4.32, 7.636, 25.547], [6.48, 9.164, 25.547], [6.48, 10.691, 23.387], [4.32, 6.109, 27.707], [4.32, 7.636, 29.867], [6.48, 9.164, 29.867], [6.48, 10.691, 27.707], [4.32, 6.109, 32.027], [4.32, 7.636, 34.187], [6.48, 9.164, 34.187], [6.48, 10.691, 32.027]]}, "superlattice_after_relaxing": {"cell_A": [[8.639, 0.0, 0.0], [0.0, 12.218, 0.0], [0.0, 0.0, 35.267]], "symbols": ["Cd", "S", "Cd", "S", "Cd", "Te", "Cd", "Te", "Cd", "S", "Cd", "S", "Cd", "Te", "Cd", "S", "Cd", "Te", "Cd", "Te", "Cd", "Te", "Cd", "Te", "Cd", "S", "Cd", "S", "Cd", "Te", "Cd", "Te", "Cd", "S", "Cd", "S", "Cd", "Te", "Cd", "Te", "Cd", "S", "Cd", "S", "Cd", "Te", "Cd", "S", "Cd", "Te", "Cd", "Te", "Cd", "Te", "Cd", "Te", "Cd", "S", "Cd", "S", "Cd", "Te", "Cd", "Te", "Ga", "Sb", "Ga", "Sb", "Ga", "Sb", "Ga", "Sb", "Ga", "Sb", "Ga", "Sb", "Ga", "Sb", "Ga", "Sb", "Ga", "Sb", "Ga", "Sb", "Ga", "Sb", "Ga", "Sb", "Ga", "Sb", "Ga", "Sb", "Ga", "Sb", "Ga", "Sb", "Ga", "Sb", "Ga", "Sb", "Ga", "Sb", "Ga", "Sb", "Ga", "Sb", "Ga", "Sb", "Ga", "Sb", "Ga", "Sb", "Ga", "Sb", "Ga", "Sb", "Ga", "Sb", "Ga", "Sb", "Ga", "Sb", "Ga", "Sb", "Ga", "Sb", "Ga", "Sb"], "positions_A": [[0.004, 11.992, 1.082], [0.087, 1.183, 3.247], [2.024, 2.841, 3.082], [2.133, 4.426, 1.062], [0.161, -0.17, 5.396], [0.055, 1.216, 7.842], [2.142, 3.083, 7.928], [2.141, 4.394, 5.426], [0.159, 6.099, 1.14], [0.06, 7.572, 3.241], [2.164, 9.047, 3.27], [2.132, 10.466, 1.07], [0.016, 6.193, 5.369], [0.057, 7.476, 7.851], [2.138, 9.304, 7.78], [2.118, 10.414, 5.46], [4.324, 11.858, 0.916], [4.263, 1.19, 3.243], [6.646, 2.615, 3.3], [6.494, 4.463, 1.179], [4.156, 11.913, 5.566], [4.263, 1.239, 7.878], [6.49, 2.918, 7.769], [6.496, 4.429, 5.429], [4.148, 6.054, 1.174], [4.259, 7.565, 3.255], [6.475, 8.852, 3.089], [6.511, 10.457, 1.05], [4.301, 6.161, 5.373], [4.269, 7.498, 7.85], [6.503, 9.149, 7.937], [6.514, 10.422, 5.434], [0.014, 11.878, 10.195], [0.081, 1.187, 12.247], [2.019, 2.838, 12.071], [2.136, 4.424, 10.092], [0.151, -0.191, 14.404], [0.017, 1.316, 16.823], [2.145, 3.145, 16.904], [2.126, 4.413, 14.389], [0.146, 5.999, 10.226], [0.057, 7.561, 12.236], [2.164, 9.033, 12.25], [2.13, 10.433, 10.098], [-0.002, 6.198, 14.386], [0.032, 7.506, 16.895], [2.148, 9.351, 16.79], [2.116, 10.4, 14.442], [4.319, 11.751, 10.105], [4.263, 1.206, 12.318], [6.647, 2.635, 12.298], [6.494, 4.403, 10.136], [4.17, 11.873, 14.631], [4.304, 1.339, 16.895], [6.494, 3.111, 16.922], [6.504, 4.419, 14.449], [4.165, 5.962, 10.218], [4.262, 7.55, 12.218], [6.475, 8.836, 12.083], [6.518, 10.45, 10.111], [4.314, 6.127, 14.334], [4.282, 7.501, 16.834], [6.479, 9.22, 16.982], [6.521, 10.389, 14.431], [0.008, 0.091, 19.211], [-0.003, 1.73, 21.286], [2.16, 3.243, 21.345], [2.163, 4.708, 19.167], [-0.0, 0.181, 23.44], [0.002, 1.703, 25.612], [2.159, 3.236, 25.658], [2.159, 4.766, 23.5], [0.001, 0.181, 27.776], [-0.004, 1.719, 29.927], [2.16, 3.24, 29.983], [2.158, 4.769, 27.816], [0.007, 0.195, 32.08], [0.013, 1.633, 34.279], [2.155, 3.185, 34.301], [2.164, 4.764, 32.161], [0.009, 6.193, 19.221], [-0.004, 7.823, 21.299], [2.159, 9.336, 21.303], [2.164, 10.825, 19.134], [-0.001, 6.291, 23.459], [0.001, 7.826, 25.615], [2.159, 9.354, 25.635], [2.159, 10.869, 23.463], [-0.0, 6.298, 27.769], [-0.005, 7.812, 29.933], [2.158, 9.333, 29.977], [2.158, 10.867, 27.808], [0.003, 6.29, 32.088], [0.02, 7.794, 34.239], [2.152, 9.314, 34.262], [2.164, 10.891, 32.124], [4.31, 0.102, 19.249], [4.321, 1.731, 21.314], [6.478, 3.255, 21.327], [6.477, 4.724, 19.15], [4.319, 0.177, 23.453], [4.317, 1.705, 25.611], [6.48, 3.228, 25.638], [6.479, 4.766, 23.488], [4.318, 0.174, 27.762], [4.322, 1.722, 29.896], [6.479, 3.251, 29.944], [6.48, 4.771, 27.784], [4.311, 0.21, 32.042], [4.3, 1.629, 34.24], [6.477, 3.103, 34.172], [6.474, 4.766, 32.115], [4.31, 6.208, 19.186], [4.323, 7.823, 21.284], [6.48, 9.35, 21.344], [6.474, 10.845, 19.191], [4.319, 6.292, 23.45], [4.317, 7.825, 25.613], [6.48, 9.348, 25.661], [6.48, 10.871, 23.5], [4.319, 6.296, 27.773], [4.323, 7.814, 29.939], [6.48, 9.348, 29.998], [6.48, 10.87, 27.824], [4.316, 6.309, 32.11], [4.301, 7.795, 34.284], [6.488, 9.276, 34.277], [6.474, 10.892, 32.158]]}, "run_times": ["r²SCAN+rVV10 relaxation of a strained layer in VASP, 2 runs (4 to 32 atoms): 118 to 1,825 s each on 16 vCPUs (AMD EPYC).", "r²SCAN and HSE06 levels of a strained layer in VASP, 2 runs (4 to 32 atoms): 167 to 3,048 s each on 16 vCPUs (AMD EPYC, Intel Xeon).", "r²SCAN levels of a strained layer, without and with spin–orbit coupling, in VASP, 2 runs (4 to 32 atoms): 142 to 921 s each on 16 vCPUs (AMD EPYC).", "r²SCAN relaxation of the superlattice in VASP (128 atoms): 3,988 s on 60 vCPUs (AMD EPYC)."]}